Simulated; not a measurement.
{"formula": "Tl2Ba2CaCu2O8", "space_group": "I4/mmm", "property": "relaxed structure and ground state", "method": {"name": "optB88-vdW", "program": "VASP 6.6.1", "in_general": "The crystal is relaxed with density functional theory in VASP, a plane-wave PAW code, using optB88-vdW, a nonlocal van der Waals functional, with spin. DFT starts from a learned potential's guess (PET-MAD or PET-OMat) where that lies near the starting structure, and from the starting structure too where the guess goes far. A few collinear magnetic orders are tried wherever a moment survives, and the relaxation keeps the starting symmetry unless such an order lowers it. All this is at 0 K, for perfectly ordered crystals, without zero-point energy, spin–orbit coupling or a Hubbard U. VASP gives the energies, forces and stresses, and our own optimiser moves the atoms and the cell, with the stress corrected for the finite cutoff."}, "structure": {"cell": {"a": 3.866, "c": 30.013}, "sites": [["Tl", "4e", 0, 0, 0.2883], ["Ba", "4e", 0, 0, 0.1172], ["Ca", "2a", 0, 0, 0], ["Cu", "4e", 0, 0, 0.4499], ["O", "4e", 0, 0, 0.2184], ["O", "4e", 0, 0, 0.3563], ["O", "8g", 0, 0.5, 0.0517]], "relaxed_in": "optB88-vdW", "starting_structure": "a calculated one from the Materials Project", "before_relaxation": {"space_group": "I4/mmm", "cell": {"a": 3.889, "c": 30.404}, "sites": [["Tl", "4e", 0, 0, 0.2877], ["Ba", "4e", 0, 0, 0.1172], ["Ca", "2a", 0, 0, 0], ["Cu", "4e", 0, 0, 0.4494], ["O", "4e", 0, 0, 0.2193], ["O", "4e", 0, 0, 0.3544], ["O", "8g", 0, 0.5, 0.0521]]}}, "values": {"volume_Å3_per_atom": 14.95, "density_g_per_cm3": 7.25, "formation_energy_eV_per_atom": -1.753, "band_gap_eV": 0.0, "magnetic_order": "none"}, "notes_on_the_results": {"notes": ["Relaxed Tl₂Ba₂CaCu₂O₈: space group I4/mmm, 15 atoms in the primitive cell, 14.95 Å³ per atom, 7.25 g/cm³", "Neighbours: Tl has 6 O (1 at 2.04, 1 at 2.10 and 4 at 2.74 Å, the nearest two 180° apart). Ba has 9 O (4 at 2.76, 4 at 2.85 and 1 at 3.04 Å). Ca has 8 O at 2.48 Å [CaO₈ cube]. Cu has 5 O (4 at 1.93 and 1 at 2.81 Å) [CuO₄ square]. O1 has 5 Tl (1 at 2.10 and 4 at 2.74 Å) and 1 Ba at 3.04 Å. O2 has 1 Tl at 2.04 Å, 1 Cu at 2.81 Å and 4 Ba at 2.85 Å. O3 has 2 Cu at 1.93 Å (177° apart), 2 Ca at 2.48 Å and 2 Ba at 2.76 Å. The shortest Cu–Cu distance is 3.01 Å, Ca–Cu 3.12 Å, Ba–Cu 3.39 Å, Ba–Ca 3.52 Å, Tl–Tl 3.57 Å, Ba–Ba 3.87 Å, Ca–Ca 3.87 Å and Tl–Ba 3.94 Å.", "Formation energy: −1.753 eV per atom, from hcp Tl (space group P6_3/mmc), bcc Ba (space group Im-3m), fcc Ca (space group Fm-3m), fcc Cu (space group Fm-3m) and O₂ molecules.", "Magnetism: no moments. No lower state came from starting with parallel or opposed spins.", "Band gap (optB88-vdW): none, so it is a metal. The density of states at the Fermi level, averaged over about 0.1 eV, is 0.16 per eV per atom."]}, "run_times": {"this_calculation": ["VASP, optB88-vdW single point, 12 runs: from 34 s (15 atoms, 25 k-points, spin-polarised, light settings) to 7.0 min (30 atoms, 50 k-points, spin-polarised, light settings) on 32 vCPUs, summing to 30 min.", "The learned potential PET-OMat, finite-difference Hessian to precondition DFT's relaxation (15 atoms): 12 s on 4 vCPUs (AMD EPYC).", "VASP, optB88-vdW relaxation (15 atoms, 81 k-points, 4 steps): 4.2 min on 32 vCPUs (AMD EPYC).", "VASP, optB88-vdW single point with band energies (15 atoms, 200 k-points, bands at 74 k-points): 2.2 min on 32 vCPUs (AMD EPYC).", "Together these used 20 vCPU-hours."]}}